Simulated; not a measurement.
{"formula": "Mn3C", "space_group": "Pnma", "property": "magnetic moments under pressure", "method": {"name": "r²SCAN, from cells of slightly less and more volume with the shape and atoms relaxed, at 0 K", "program": "dft", "known_error": "In our tests of r²SCAN on three strongly magnetic metals, the net moment's fall with pressure was within 12% of the measured one in two of them, but three times too small in YFe₂, and in 29 crystals whose d ln m/d ln V was 1 or more, another meta-GGA found no magnetic order in half, and typically differed by a factor of two in the rest."}, "notes": ["r²SCAN can give V, Cr or Mn moments that are too large, or that the real metal lacks, and may then make it far too soft. In one test, on ten metals in which a third or more of the atoms were of those elements and had at least 1 μB, three bulk moduli were 24 to 43% below the measured ones, and the rest within 18%.", "The remaining notes are on the crystal's structure and ground state.", "A real form can lie above another if it is made at high pressure or temperature. DFT can also misrank two forms, as r²SCAN puts rutile above anatase, and hcp Co above bcc.", "r²SCAN can give a metal moments that are too large, or that the real one lacks, and can choose the wrong order."], "caution": "The crystal's structure or ground state is in some doubt; see the notes after the results.", "values": {"log_moment_slope_with_log_volume": 1.22, "hydrostatic_bulk_modulus_GPa": 112}, "structure": {"cell": {"a": 5.211, "b": 7.033, "c": 4.684}, "sites": [["Mn", "4c", 0.0439, 0.25, 0.1677], ["Mn", "8d", 0.1744, 0.0701, 0.6677], ["C", "4c", 0.3748, 0.25, 0.9337]], "relaxed_in": "r²SCAN", "starting_structure": "a calculated one from the Materials Project"}, "ground_state": {"method": "r²SCAN", "program": "dft", "energy_above_hull_meV_per_atom": 98, "magnetic_order": "ferrimagnetic", "kind_of_order_is_decided_in_this_method": false}, "notes_on_the_results": {"notes": ["With 2% less and more volume (steps of 0.02 in ln V), and the shape and atoms relaxed, in the same magnetic order, the pressure changes by +2.31 and −2.16 GPa, which is a bulk modulus of 112 GPa. Each 1% of volume changes a by 0.29%, b by 0.41% and c by 0.30%.", "The integral of the spin density's size, which is 2.43 μB per atom, changes by −2.51% when squeezed and by +2.37% when stretched, so d ln m/d ln V is 1.22. The net moment changes by −0.078 and +0.061 μB per formula unit.", "The remaining notes are on the crystal's structure and ground state.", "Another structure of this formula, one built by analogy with a form of Fe₃C, in space group P6_322, lies 29 meV per atom below the crystal.", "The magnetic order is undecided, since the lowest states are too close to rank with confidence."]}, "run_times": {"this_property": ["r²SCAN relaxation in a fixed cell, 6 runs (16 atoms, 490 k-points, spin-polarised): from 79 s (2 steps) to 3.1 min (4 steps) on 16 vCPUs, summing to 12 min."]}}